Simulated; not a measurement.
{"title": "On β-PbF₂(111), one Pb atom takes 1 C₂H₅ in exchange for the surface's halide", "sort": "ligand exchange", "process": "A model of a step in thermal atomic layer etching. Materials and reagents are varied systematically, so this pair needn't be a known or workable etch.", "surface": "β-PbF₂(111). The reacting atom is one of the top Pb atoms, chosen for its low coordination. It starts with 7 F as neighbours, of which no F is terminal.", "notation": "Each energy is that of its equation's right side less the left, so it's negative where energy is released. What isn't in square brackets is a gas.", "series": [{"series": "On fluorides and fluorinated surfaces, a metal atom takes 1 C₂H₅ in exchange for the surface's halide", "what_changes": "the surface", "here": "β-PbF₂(111)"}, {"series": "On the (111) face of a fluorite difluoride, a metal atom takes 1 C₂H₅ in exchange for the surface's halide", "what_changes": "the compound", "here": "PbF₂"}, {"series": "On β-PbF₂(111), one Pb atom takes 1 of an anionic ligand in exchange for the surface's halide", "what_changes": "the ligand", "here": "C₂H₅"}, {"series": "On β-PbF₂(111), one Pb atom takes one C₂H₅ after another", "what_changes": "their number", "here": 1}], "method": {"slab": "The slab was cut from the crystal, at r²SCAN+rVV10's lattice, as a stoichiometric and nonpolar one whose ending the learned potential PET-MAD chose. Both its sides were relaxed in r²SCAN+rVV10 before its lowest atoms were held. For this record DFT relaxed all but the 18 held atoms of the slab's 81 (Pb₂₇F₅₄), in a periodic cell of 12.50 by 12.50 Å at 60° (1.35 nm²) that is 27.5 Å high.", "dft": "Plane-wave PAW DFT in our DFT code, with a cutoff of 570 eV (around which the plane waves fade out), the Γ point alone, Gaussian smearing of 0.02 eV and a dipole correction. Each gas is one molecule in a box, at the same cutoff. Structures were converged on r²SCAN+rVV10's own forces, to 0.03 eV/Å unless a doubt says otherwise, by our optimiser, in which a learned potential only chooses the next point. Each energy is then a single point with a search for lower electronic states, magnetic ones included. The values in HSE06-D3(BJ), rev-vdW-DF2, RPBE and ωB97M-V are such single points on r²SCAN+rVV10's structures, and not those methods' own minima or saddles. RPBE has no dispersion term, so can put a state that dispersion binds, as it does a large adsorbed molecule, far too high.", "search": "Each changed surface was searched with the potential PET-MAD-S 1.6, learned from r²SCAN without spin, with D3(BJ) added, in 144 to 528 relaxations from random starts, short hot dynamics, ligands placed anew and hops of anions. Only forms in which every ligand is whole and bonded to the reacting atom, and no other metal atom has moved by over 1.6 Å, were counted. Those counts include a deeper search, from new starts and with more moves of anions, for the surface without its Pb atom and 2 F. The vacancy was also searched without the limit on moves, which gained 0.1 eV at most. Molecules' shapes and spins were searched with the learned potential OrbMol-v2. DFT relaxed the lowest one or few of each, and its own lowest is given. A lower form may exist.", "crystal": "The bulk crystal is PbF₂ in the space group Fm-3m, relaxed in r²SCAN+rVV10, with a 6×6×6 mesh of k-points."}, "known_errors": ["This sort missed our check against the temperatures at which chlorosilanes and TiCl₄ begin to etch fluoride powders, which tests only an order. Over 17 cases, the energy of an atom's whole removal from one flat face in r²SCAN+rVV10 put 28 of 38 like pairs (74%) in the measured order, where the mark was 75% and chance gives 50%. Those cases rest on seven slabs, and no other ligand or sort of surface was tested.", "A search with twice the effort and another seed led DFT to a form of one of the changed surfaces over 0.1 eV lower in 11 of 46 repeated cases (by up to 1.33 eV). Those repeats were made without any deeper search. On halides, slabs with 1.5 to 2.1 times the atoms changed 12 cases' energies by 0.076 eV on average (2.1% of their mean size), and by at most 0.22. VASP, on the same structures and where it found the same total moments, changed 26 cases' energies by 0.035 eV on average (1.3% of their mean size), and by at most 0.18. A finer k-mesh changed 24 cases' energies by 0.007 eV on average (0.2% of their mean size), and by at most 0.08.", "With two or more ligands on the atom, one search alone can miss a far lower form. ", "Molecules and crystals passed our check of the changes between like cases, against measured or tabulated enthalpies, which include the vibrations that these energies lack. r²SCAN+rVV10's mean errors, with their shares of the enthalpies' mean size, were 0.17 eV (5%) for 19 sublimations of halides, 0.10 eV (9%) for 13 gaseous dimers and adducts, 0.31 eV (33%) for 9 gas reactions that each exchange two to four F for Cl (half of it from InF₃ alone) and 0.33 eV (35%) for 4 reactions that form gaseous acetylacetonates. In the first two groups its values mostly lie above the enthalpies. On r²SCAN+rVV10's structures the four shares were 4, 8, 50 and 52% in HSE06-D3(BJ); 11, 10, 39 and 46% in rev-vdW-DF2; 43, 42, 41 and 53% in RPBE; 4, 5, 35 and 24% in ωB97M-V.", "Energies are electronic ones, extrapolated to no smearing, with no zero-point, thermal or entropy terms and no spin–orbit coupling. They hold for this slab and coverage, and the slab's size wasn't varied for this case.", "These are differences between minima. No barrier was calculated, nor any decomposition of the ligands, and each gas is the one written molecule, though some would condense or form larger ones."], "doubts": ["Some of these results are doubtful; see the notes after them."], "values": [{"quantity": "energy to take up the last ligand from its acid", "definition": "[the starting surface] + C₂H₆ → [the surface with 1 C₂H₅ on its Pb atom and 1 F fewer] + HF", "eV": {"r²SCAN+rVV10": 2.24, "HSE06-D3(BJ)": 2.58, "rev-vdW-DF2": 3.06, "RPBE": 4.26, "ωB97M-V": 2.25}, "agreement": "The 4 methods with dispersion agree on the sign, and span 0.82 eV, or 37% of r²SCAN+rVV10's value. RPBE, without dispersion, has the same sign as r²SCAN+rVV10."}, {"quantity": "energy for the atom to leave with its ligands", "definition": "[the surface with 1 C₂H₅ on its Pb atom and 1 F fewer] → [the surface without its Pb atom and 2 F] + PbF(C₂H₅)", "eV": {"r²SCAN+rVV10": 2.24, "HSE06-D3(BJ)": 2.12, "rev-vdW-DF2": 1.86, "RPBE": 0.34, "ωB97M-V": 2.2}, "agreement": "The 4 methods with dispersion agree on the sign, and span 0.38 eV, or 17% of r²SCAN+rVV10's value. RPBE, without dispersion, has the same sign as r²SCAN+rVV10."}, {"quantity": "energy for the atom to leave as its plain halide", "definition": "[the starting surface] → [the surface without its Pb atom and 2 F] + PbF₂", "eV": {"r²SCAN+rVV10": 2.88, "HSE06-D3(BJ)": 3.24, "rev-vdW-DF2": 3.33, "RPBE": 2.96, "ωB97M-V": 2.92}, "agreement": "The 4 methods with dispersion agree on the sign, and span 0.45 eV, or 16% of r²SCAN+rVV10's value. RPBE, without dispersion, has the same sign as r²SCAN+rVV10."}, {"quantity": "energy of the whole removal from this site", "definition": "[the starting surface] + C₂H₆ → [the surface without its Pb atom and 2 F] + PbF(C₂H₅) + HF", "eV": {"r²SCAN+rVV10": 4.49, "HSE06-D3(BJ)": 4.7, "rev-vdW-DF2": 4.93, "RPBE": 4.6, "ωB97M-V": 4.45}, "agreement": "The 4 methods with dispersion agree on the sign, and span 0.48 eV, or 11% of r²SCAN+rVV10's value. RPBE, without dispersion, has the same sign as r²SCAN+rVV10."}, {"quantity": "energy of the whole removal from the bulk crystal", "definition": "[one Pb atom's share of the bulk crystal] + C₂H₆ → PbF(C₂H₅) + HF", "eV": {"r²SCAN+rVV10": 4.22, "HSE06-D3(BJ)": 3.96, "rev-vdW-DF2": 3.9, "RPBE": 3.07, "ωB97M-V": 4.08}, "agreement": "The 4 methods with dispersion agree on the sign, and span 0.32 eV, or 8% of r²SCAN+rVV10's value. RPBE, without dispersion, has the same sign as r²SCAN+rVV10."}, {"quantity": "energy to take up the last ligand from another reagent", "definition": "[the starting surface] + Zn(C₂H₅)₂ → [the surface with 1 C₂H₅ on its Pb atom and 1 F fewer] + ZnF(C₂H₅)", "eV": {"r²SCAN+rVV10": 0.92, "HSE06-D3(BJ)": 1.37, "rev-vdW-DF2": 1.8, "RPBE": 2.98, "ωB97M-V": 0.99}, "agreement": "The 4 methods with dispersion agree on the sign, and span 0.88 eV, or 96% of r²SCAN+rVV10's value. RPBE, without dispersion, has the same sign as r²SCAN+rVV10."}, {"quantity": "energy of the whole removal from this site by that reagent", "definition": "[the starting surface] + Zn(C₂H₅)₂ → [the surface without its Pb atom and 2 F] + PbF(C₂H₅) + ZnF(C₂H₅)", "eV": {"r²SCAN+rVV10": 3.17, "HSE06-D3(BJ)": 3.48, "rev-vdW-DF2": 3.66, "RPBE": 3.32, "ωB97M-V": 3.19}, "agreement": "The 4 methods with dispersion agree on the sign, and span 0.49 eV, or 15% of r²SCAN+rVV10's value. RPBE, without dispersion, has the same sign as r²SCAN+rVV10."}], "notes": ["With 1 C₂H₅, 4 of the surface's own F have gone to new sites, and that state's energy includes this, on which the methods can differ much."], "states": {"about": "All of these are r²SCAN+rVV10's, unless a key names another method. An atom's number is its place in the cell, and a bonded neighbour is any atom within about 1.3 times the sum of the covalent radii. A slab's gap and edges are those of the whole thin slab at its k-points, surface states and underside included, so they aren't the material's own. Where a molecule has no bound empty level, its LUMO is a state of its box. The dipole is the whole cell's, and is positive where its positive end is on top. Numbers differ from state to state. Positions are those of the reacting atom, its ligands and their bonded neighbours, or of the atoms around a vacancy, with the vacuum along +z.", "each": [{"state": "the starting surface", "formula": "Pb₂₇F₅₄", "bonded_neighbours_Å": {"Pb26": "F46 2.46, F64 2.48, F66 2.49, F72 2.50, F51 2.57, F37 2.57, F59 2.57"}, "bonds_that_tie_it_to_the_surface_Å": {"Pb26": [2.46, 2.48, 2.49, 2.5, 2.57, 2.57, 2.57]}, "bader_charges_e": {"Pb26": 1.61}, "gap_eV": {"r²SCAN+rVV10": 4.77, "HSE06-D3(BJ)": 5.63}, "band_edges_from_the_vacuum_eV": {"r²SCAN+rVV10": {"highest_filled": -6.68, "lowest_empty": -1.91}, "HSE06-D3(BJ)": {"highest_filled": -7.22, "lowest_empty": -1.59}}, "dipole_e_Å": 0.02, "positions_Å": "Pb26 4.16 7.22 13.39; F37 2.08 8.42 12.50; F46 4.16 7.21 10.93; F51 6.25 8.42 12.49; F59 4.17 4.81 12.49; F64 4.16 9.62 14.04; F66 2.08 6.01 14.03; F72 6.25 6.01 14.04"}, {"state": "the surface with 1 C₂H₅ on its Pb atom and 1 F fewer", "formula": "Pb₂₇C₂H₅F₅₃", "other_starts_relaxed_by_dft_lie_higher_by_eV": [0.27, 0.31, 0.33], "bonded_neighbours_Å": {"Pb26": "C81 2.30, F66 2.40, F64 2.42, F59 2.56, F51 2.57"}, "bonds_that_tie_it_to_the_surface_Å": {"Pb26": [2.4, 2.42, 2.56, 2.57]}, "ligands'_bonds_to_metal_atoms_Å": ["C₂H₅: C81–Pb26 2.30"], "rise_from_its_starting_place_Å": -0.48, "bader_charges_e": {"Pb26": 1.21, "C81": -0.27, "sum over the ligands": -0.36}, "gap_eV": {"r²SCAN+rVV10": 3.24, "HSE06-D3(BJ)": 3.72}, "band_edges_from_the_vacuum_eV": {"r²SCAN+rVV10": {"highest_filled": -5.02, "lowest_empty": -1.78}, "HSE06-D3(BJ)": {"highest_filled": -5.35, "lowest_empty": -1.63}}, "dipole_e_Å": 0.35, "positions_Å": "Pb26 4.17 7.20 12.91; F51 6.38 8.47 12.54; F59 4.18 4.66 12.53; F64 3.95 9.48 13.67; F66 2.08 6.25 13.63; C81 4.99 6.75 15.01; C82 4.20 5.75 15.83; H83 5.05 7.73 15.49; H84 6.02 6.41 14.85; H85 4.63 5.60 16.83; H86 4.16 4.77 15.36; H87 3.17 6.08 15.97"}, {"state": "C₂H₆", "formula": "C₂H₆", "bonded_neighbours_Å": {"H1": "C2 1.09"}, "bader_charges_e": {"H1": -0.02, "C2": 0.06}}, {"state": "HF", "formula": "HF", "bonded_neighbours_Å": {"H1": "F2 0.92"}, "bader_charges_e": {"H1": 0.72, "F2": -0.72}}, {"state": "the surface without its Pb atom and 2 F", "formula": "Pb₂₆F₅₂", "other_starts_relaxed_by_dft_lie_higher_by_eV": [0.0, 0.25, 0.3, 0.65], "bonded_neighbours_Å": {"F50": "Pb20 2.33, Pb26 2.54, Pb12 2.54", "F45": "Pb12 2.37, Pb16 2.39, Pb5 2.52", "F58": "Pb25 2.28, Pb16 2.54, Pb19 2.54", "F63": "Pb26 2.42, Pb24 2.44", "Pb12": "F45 2.37, F35 2.44, F46 2.49, F50 2.54, F53 2.55, F48 2.58", "Pb26": "F53 2.32, F63 2.42, F42 2.43, F28 2.47, F50 2.54", "Pb16": "F45 2.39, F47 2.47, F58 2.54, F33 2.54, F48 2.55, F57 2.61", "Pb19": "F60 2.29, F57 2.37, F69 2.42, F62 2.50, F67 2.51, F58 2.54"}, "gap_eV": {"r²SCAN+rVV10": 4.49, "HSE06-D3(BJ)": 5.12}, "dipole_e_Å": 0.52, "positions_Å": "Pb12 6.17 8.35 10.04; Pb16 4.12 4.87 10.03; Pb19 6.11 3.58 13.36; Pb26 6.07 10.81 13.14; F45 4.17 7.19 10.60; F50 6.45 8.37 12.56; F58 3.92 4.55 12.54; F63 3.94 10.31 12.09"}, {"state": "PbF(C₂H₅)", "formula": "PbC₂H₅F", "bonded_neighbours_Å": {"Pb1": "F2 2.06, C3 2.29"}, "bader_charges_e": {"Pb1": 1.08, "F2": -0.72, "C3": -0.31}, "homo_lumo_gap_eV": {"r²SCAN+rVV10": 2.41, "HSE06-D3(BJ)": 3.03}, "positions_Å": "Pb1 6.20 6.86 8.24; F2 6.98 6.57 6.35; C3 7.66 8.57 8.61; C4 9.08 8.19 8.20; H5 7.61 8.89 9.66; H6 7.30 9.41 8.00; H7 9.48 7.39 8.83; H8 9.78 9.03 8.29; H9 9.11 7.84 7.17"}, {"state": "PbF₂", "formula": "PbF₂", "bonded_neighbours_Å": {"Pb1": "F2 2.04, F3 2.04"}, "bader_charges_e": {"Pb1": 1.42, "F3": -0.71}}, {"state": "Zn(C₂H₅)₂", "formula": "ZnC₄H₁₀", "bonded_neighbours_Å": {"Zn1": "C2 1.93, C9 1.93"}, "bader_charges_e": {"Zn1": 0.78, "C9": -0.31}}, {"state": "ZnF(C₂H₅)", "formula": "ZnC₂H₅F", "bonded_neighbours_Å": {"Zn1": "F2 1.74, C3 1.90"}, "bader_charges_e": {"Zn1": 0.99, "F2": -0.72, "C3": -0.27}}]}, "notes_on_the_results": {"doubts": ["With a first anionic ligand this site rebuilds locally, which in three cases gained only 0.1 to 0.2 eV in r²SCAN+rVV10. The other methods probably differ mostly over that, and not over the exchange. The vacancy rebuilds likewise.", "Against the bulk crystal the vacancy costs 0.27 eV in r²SCAN+rVV10 but 0.74 in HSE06-D3(BJ), so its form may be peculiar to the former."]}, "run_times": ["r²SCAN+rVV10 relaxation in our DFT code, with the learned potential PET-MAD choosing the steps, 14 runs (78 to 87 atoms): 27 to 354 s each on 16 vCPUs (AMD EPYC, Intel Xeon).", "r²SCAN+rVV10 single point in our DFT code, with a search for lower electronic states, 14 runs (78 to 87 atoms): 44 to 165 s each on 16 vCPUs (AMD EPYC, Intel Xeon, Intel Xeon 6975P-C).", "search for low forms with the learned potential PET-MAD and D3(BJ), 5 runs (78 to 87 atoms): 880 to 4,477 s each on 16 vCPUs (AMD EPYC, Intel Xeon).", "search for low forms with the learned potential PET-MAD and D3(BJ) (81 atoms): 1,565 s on 32 vCPUs (AMD EPYC).", "rev-vdW-DF2 single point in our DFT code, with a search for lower electronic states, 4 runs (78 to 87 atoms): 28 to 63 s each on 16 vCPUs (AMD EPYC, Intel Xeon).", "RPBE single point in our DFT code, with a search for lower electronic states, 4 runs (78 to 87 atoms): 20 to 96 s each on 16 vCPUs (AMD EPYC, Intel Xeon).", "HSE06-D3(BJ) single point in our DFT code, with a search for lower electronic states (81 atoms): 15 s on one H200.", "ωB97M-V single point in our DFT code, with a search for lower electronic states (81 atoms): 24 s on one H200.", "HSE06-D3(BJ) single point in our DFT code, with a search for lower electronic states (87 atoms): 19 s on one H100.", "ωB97M-V single point in our DFT code, with a search for lower electronic states (87 atoms): 32 s on one H100.", "search for a molecule's low forms with the learned potential OrbMol-v2, 6 runs (2 to 15 atoms): 11 to 43 s each on 8 vCPUs (AMD EPYC, Intel Xeon).", "r²SCAN+rVV10 relaxation of a molecule in our DFT code, with the learned potential OrbMol-v2 choosing the steps, 6 runs (2 to 15 atoms): 12 to 64 s each on 16 vCPUs (AMD EPYC, Intel Xeon).", "r²SCAN+rVV10 single point of a molecule in our DFT code, with a search for lower electronic states, 6 runs (2 to 15 atoms): 32 to 254 s each on 8 vCPUs (AMD EPYC, Intel Xeon).", "rev-vdW-DF2 single point of a molecule in our DFT code, with a search for lower electronic states, 6 runs (2 to 15 atoms): 18 to 44 s each on 8 vCPUs (AMD EPYC).", "RPBE single point of a molecule in our DFT code, with a search for lower electronic states, 6 runs (2 to 15 atoms): 9 to 27 s each on 8 vCPUs (AMD EPYC).", "HSE06-D3(BJ) single point of a molecule in our DFT code, with a search for lower electronic states, 4 runs (2 to 9 atoms): 19 to 105 s each on 8 vCPUs (AMD EPYC).", "ωB97M-V single point of a molecule in our DFT code, with a search for lower electronic states, 3 runs (2 to 8 atoms): 59 to 66 s each on 8 vCPUs (AMD EPYC).", "HSE06-D3(BJ) single point in our DFT code, with a search for lower electronic states, 2 runs (78 atoms): 215 to 240 s each on 16 vCPUs (AMD EPYC, Intel Xeon).", "ωB97M-V single point in our DFT code, with a search for lower electronic states, 2 runs (78 atoms): 527 to 696 s each on 16 vCPUs (AMD EPYC).", "a run of our DFT code that needed more memory (9 atoms): 61 s on 8 vCPUs (AMD EPYC).", "ωB97M-V single point of a molecule in our DFT code, with a search for lower electronic states (9 atoms): 16 s on one H100.", "HSE06-D3(BJ) single point of a molecule in our DFT code, with a search for lower electronic states, 2 runs (9 to 15 atoms): 10 to 13 s each on one H200.", "ωB97M-V single point of a molecule in our DFT code, with a search for lower electronic states, 2 runs (9 to 15 atoms): 15 to 20 s each on one H200.", "r²SCAN+rVV10 single point of the bulk crystal in our DFT code, with a search for lower electronic states (3 atoms): 4 s on 16 vCPUs (AMD EPYC).", "rev-vdW-DF2 single point of the bulk crystal in our DFT code, with a search for lower electronic states (3 atoms): 3 s on 16 vCPUs (AMD EPYC).", "RPBE single point of the bulk crystal in our DFT code, with a search for lower electronic states (3 atoms): 3 s on 16 vCPUs (AMD EPYC).", "HSE06-D3(BJ) single point of the bulk crystal in our DFT code, with a search for lower electronic states (3 atoms): 36 s on 16 vCPUs (AMD EPYC).", "ωB97M-V single point of the bulk crystal in our DFT code, with a search for lower electronic states (3 atoms): 15 s on one H200."]}